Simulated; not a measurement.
{"formula": "MoIrSi", "space_group": "Pnma", "property": "a calculation that gave no result", "of": {"calculation": "magnetocrystalline anisotropy", "settings": {"functional": "r2SCAN", "self-consistent": false}}, "method": {"name": "magnetocrystalline anisotropy, for the crystal as relaxed in r²SCAN", "program": "dft"}, "notes": ["The remaining notes are on the crystal's structure and ground state.", "r²SCAN can give a metal moments that are too large, or that the real one lacks, and can choose the wrong order."], "structure": {"cell": {"a": 6.226, "b": 3.848, "c": 7.099}, "sites": [["Mo", "4c", 0.0267, 0.25, 0.1699], ["Ir", "4c", 0.1455, 0.25, 0.5636], ["Si", "4c", 0.262, 0.25, 0.8785]], "relaxed_in": "r²SCAN", "starting_structure": "a calculated one from the Open Quantum Materials Database"}, "ground_state": {"method": "r²SCAN", "program": "dft", "energy_above_hull_meV_per_atom": 0, "magnetic_order": "antiferromagnetic"}, "notes_on_the_results": {"notes": ["The anisotropy is not settled, since the spins' response to spin–orbit coupling could not be solved."]}, "run_times": {"this_calculation": ["r²SCAN single point with force-theorem magnetic anisotropy, stopped by an error (12 atoms, 250 k-points, spin-polarised): 56 s on 16 vCPUs (AMD EPYC)."]}}